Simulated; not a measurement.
{"material": "amorphous Al₅₆Ca₂₃La₂₁ oxide", "family": "silicate glasses and oxynitrides", "design": {"base": "Al", "second": "La", "second_percent": 21, "third": "Ca", "third_percent": 23, "fourth": null, "fourth_percent": 0, "nitrogen": 0}, "nominal_atomic_percent": {"Al": 23.48, "Ca": 9.64, "La": 8.81, "O": 58.07}, "method": "One cell of this glass, which learned potentials quenched from the melt and DFT then relaxed. One cell's values scatter about the glass's. Springs kept the hot anions from pairing. So fast a quench leaves more disorder than a real glass has, and the composition may really crystallise or unmix. VASP then calculated the cells in r²SCAN+rVV10 at one k-point, without spin. A cell counts as relaxed if no force is over 0.15 eV/Å. A learned potential proposes how the ions follow a strain or a field, and directions in which it slides are pinned. That can leave one cell's modulus a fifth too high. The moduli are Voigt's averages, an upper bound. Neighbours are counted within 1.32 times the cation's usual distance to its three nearest anions, and their means are over the cations. The mean bond length averages each kind of bond's median. The formation energy is from the elements' crystals and molecules, whose runs had their own cutoff and k-meshes, with no correction. The electrons' responses are plain r²SCAN's. The spectrum is of independent electrons on a finer mesh, with the empty bands raised by HSE06's shift. Tauc's line is fitted where α is 30,000 to 200,000 per cm, and no gap is given where it ends well below the cells' lowest transitions. The index is at 633 nm, from ε∞ in a finite field, with that spectrum's dispersion.", "check_against_measurements": {"summary": "Against measurements on dense films and bulk glasses of oxides and oxynitrides, this method's mean error, and its root-mean-square error in a change, were: density 1% low and 5% (45 cases); Young's modulus 18% low and 21% (29 cases); index 1% high and 3% (34 cases); dielectric constant κ 3% low and 37% (76 cases); Tauc gap 13% low and 23% (31 cases, and 1 with no value). Over amorphous materials of all sorts, they were 1% high and 2% for 50 bond lengths, and 1% high and 13% for 53 coordination numbers. No formation energy or thermal conductivity was compared.", "properties": {"density": {"bar": "met", "least_change_taken_as_resolved": "12%"}, "Young's modulus": {"bar": "missed, with an error in a change of 21% (23% among films), against a bar of 11% and 64% for predicting no change", "least_change_taken_as_resolved": "26%"}, "refractive index": {"bar": "missed, with an error in a change of 4.1% among films, against a bar of 3.5% and 19% for predicting no change", "least_change_taken_as_resolved": "7%"}, "dielectric constant κ": {"bar": "missed, with an error in a change of 37% (45% among films), against a bar of 15% and 90% for predicting no change", "least_change_taken_as_resolved": "45%"}, "Tauc gap": {"bar": "missed, with an error in a change of 23%, against a bar of 9% and 39% for predicting no change", "least_change_taken_as_resolved": "26%"}, "mean bond length": {"bar": "missed, with an error in a change of 2.7% among films, against a bar of 2% and 22% for predicting no change", "least_change_taken_as_resolved": "4%"}, "mean coordination number": {"bar": "missed, with an error in a change of 13% (15% among films), against a bar of 10% and 69% for predicting no change", "least_change_taken_as_resolved": "17%"}}}, "atoms_in_the_cell": {"Al": 23, "Ca": 10, "La": 9, "O": 58}, "density_g_per_cm3": 3.874, "youngs_modulus_gpa": 97.281, "mean_coordination": 5.048, "mean_bond_length_angstrom": 2.138, "formation_energy_ev_per_atom": -3.385, "static_dielectric_constant": 12.59, "refractive_index": 1.781, "tauc_gap_ev": 5.879, "bulk_modulus_gpa": 91.228, "shear_modulus_gpa": 36.786, "electronic_dielectric_constant": 3.108, "hse06_gap_between_levels_at_gamma_ev": 5.106, "failures": [], "structure_from_the_learned_potential": {"cubic_cell_side_angstrom": 11.099, "positions_angstrom": {"Al": [[1.696, 8.527, 0.997], [8.436, 0.386, 7.305], [4.874, 0.082, 4.389], [7.996, 8.075, 0.657], [5.772, 9.989, 6.909], [9.118, 5.409, 0.721], [5.535, 8.063, 4.502], [5.355, 5.107, 5.365], [10.824, 2.745, 1.196], [0.686, 2.289, 9.473], [2.436, 1.659, 5.69], [0.167, 6.974, 6.138], [4.223, 9.071, 9.759], [7.579, 2.987, 5.195], [1.718, 8.39, 7.898], [8.002, 2.826, 2.054], [1.08, 5.468, 1.217], [5.27, 6.973, 7.517], [1.468, 0.174, 1.86], [3.44, 3.572, 10.648], [7.473, 10.185, 3.205], [0.366, 10.816, 7.466], [7.451, 2.003, 9.952]], "Ca": [[10.192, 10.909, 10.376], [6.508, 5.55, 9.853], [5.674, 2.327, 7.507], [6.159, 5.711, 2.467], [10.882, 4.524, 4.232], [3.04, 6.457, 10.209], [2.169, 9.865, 4.603], [4.511, 9.082, 1.869], [6.981, 10.114, 9.577], [3.144, 0.554, 8.548]], "La": [[2.719, 6.61, 4.225], [5.263, 0.916, 0.841], [8.112, 7.667, 6.128], [10.304, 1.264, 4.525], [10.266, 8.864, 2.899], [2.989, 3.099, 2.868], [10.412, 7.331, 9.586], [2.321, 4.479, 7.552], [9.152, 4.266, 7.806]], "O": [[9.179, 3.741, 5.391], [5.83, 1.348, 9.667], [7.533, 9.948, 7.248], [8.736, 8.835, 10.292], [7.591, 1.853, 0.621], [1.583, 8.146, 6.121], [3.181, 11.046, 1.741], [1.7, 0.169, 6.375], [2.422, 2.411, 9.823], [7.411, 3.485, 9.061], [9.981, 6.586, 7.322], [0.619, 10.859, 3.379], [9.693, 2.504, 2.499], [4.33, 9.486, 4.321], [8.462, 0.758, 9.076], [0.682, 0.638, 8.89], [1.564, 6.75, 8.522], [3.325, 2.383, 7.012], [1.756, 8.31, 2.763], [7.794, 1.728, 6.434], [10.026, 0.175, 6.649], [6.437, 6.391, 4.791], [5.026, 10.128, 8.443], [9.013, 10.659, 3.84], [9.009, 5.565, 10.07], [3.458, 1.139, 4.334], [6.302, 3.846, 6.019], [0.115, 9.188, 8.123], [4.24, 5.882, 6.535], [4.285, 4.673, 4.023], [7.084, 8.841, 4.244], [7.874, 4.497, 1.51], [2.339, 4.676, 0.369], [1.178, 1.933, 1.739], [1.264, 2.687, 4.856], [4.185, 4.592, 9.43], [5.302, 9.865, 10.991], [6.0, 0.03, 3.018], [0.252, 3.565, 8.352], [0.639, 9.978, 0.816], [7.132, 2.679, 3.544], [6.64, 6.985, 0.595], [8.002, 9.478, 1.698], [10.241, 7.418, 4.759], [6.927, 6.397, 7.74], [5.48, 8.321, 6.352], [9.333, 7.066, 1.336], [1.507, 5.173, 2.887], [3.211, 8.409, 0.16], [4.364, 3.038, 0.944], [10.563, 2.096, 10.726], [4.673, 7.273, 3.144], [10.678, 4.55, 1.082], [4.749, 7.465, 9.107], [2.697, 9.423, 8.848], [1.072, 5.516, 5.765], [5.416, 0.32, 6.02], [0.918, 7.03, 0.426]]}}, "structure_relaxed_by_dft": {"cubic_cell_side_angstrom": 11.11, "positions_angstrom": {"Al": [[1.701, 8.546, 0.992], [8.446, 0.386, 7.32], [4.885, 0.088, 4.394], [8.0, 8.075, 0.657], [5.778, 10.002, 6.921], [9.125, 5.406, 0.729], [5.55, 8.08, 4.512], [5.363, 5.11, 5.367], [10.83, 2.745, 1.195], [0.685, 2.286, 9.487], [2.445, 1.653, 5.7], [0.168, 6.996, 6.131], [4.228, 9.082, 9.766], [7.588, 2.987, 5.216], [1.732, 8.395, 7.909], [8.008, 2.818, 2.065], [1.07, 5.473, 1.211], [5.281, 6.981, 7.526], [1.468, 0.184, 1.864], [3.432, 3.581, 10.656], [7.48, 10.2, 3.201], [0.369, 10.823, 7.471], [7.457, 2.0, 9.969]], "Ca": [[10.21, 10.913, 10.379], [6.514, 5.542, 9.859], [5.672, 2.342, 7.532], [6.159, 5.719, 2.458], [10.921, 4.498, 4.262], [3.049, 6.47, 10.219], [2.176, 9.875, 4.605], [4.508, 9.097, 1.871], [6.985, 10.12, 9.597], [3.147, 0.553, 8.553]], "La": [[2.725, 6.619, 4.213], [5.249, 0.918, 0.829], [8.117, 7.685, 6.138], [10.321, 1.26, 4.532], [10.27, 8.88, 2.882], [2.993, 3.099, 2.882], [10.42, 7.337, 9.6], [2.322, 4.482, 7.556], [9.156, 4.28, 7.822]], "O": [[9.188, 3.748, 5.411], [5.827, 1.353, 9.685], [7.541, 9.958, 7.261], [8.756, 8.841, 10.308], [7.589, 1.846, 0.629], [1.592, 8.16, 6.129], [3.185, 11.07, 1.747], [1.708, 0.164, 6.384], [2.422, 2.403, 9.838], [7.417, 3.483, 9.07], [9.996, 6.597, 7.317], [0.627, 10.875, 3.383], [9.704, 2.5, 2.504], [4.341, 9.499, 4.334], [8.464, 0.751, 9.093], [0.682, 0.637, 8.895], [1.578, 6.754, 8.535], [3.328, 2.388, 7.021], [1.777, 8.329, 2.76], [7.809, 1.734, 6.457], [10.036, 0.169, 6.658], [6.445, 6.4, 4.797], [5.034, 10.137, 8.456], [9.028, 10.676, 3.822], [9.018, 5.573, 10.083], [3.466, 1.145, 4.338], [6.3, 3.841, 6.026], [0.124, 9.193, 8.131], [4.252, 5.893, 6.538], [4.284, 4.683, 4.027], [7.094, 8.868, 4.258], [7.88, 4.489, 1.515], [2.32, 4.689, 0.338], [1.174, 1.942, 1.747], [1.271, 2.687, 4.877], [4.18, 4.592, 9.426], [5.301, 9.879, 11.003], [6.002, 0.026, 3.011], [0.251, 3.562, 8.358], [0.645, 10.002, 0.819], [7.157, 2.666, 3.566], [6.646, 6.98, 0.586], [8.008, 9.471, 1.704], [10.251, 7.474, 4.762], [6.94, 6.398, 7.747], [5.491, 8.331, 6.363], [9.335, 7.065, 1.337], [1.51, 5.171, 2.881], [3.217, 8.419, 0.156], [4.358, 3.057, 0.948], [10.57, 2.087, 10.737], [4.694, 7.291, 3.149], [10.685, 4.548, 1.073], [4.756, 7.474, 9.114], [2.696, 9.439, 8.865], [1.08, 5.538, 5.763], [5.422, 0.321, 6.03], [0.913, 7.047, 0.434]]}}, "run_times": ["melt and quench on the learned potential PET-MAD-S 1.6 (with VASP's single points, to correct its pressure), 6 runs (98 to 100 atoms): 5,790 to 6,919 s each on 4 vCPUs (AMD EPYC).", "r²SCAN+rVV10 relaxation in VASP, 6 runs (98 to 100 atoms): 351 to 1,013 s each on 16 vCPUs (AMD EPYC, Intel Xeon).", "r²SCAN response to a field in VASP, 4 runs (98 to 100 atoms): 1,878 to 2,423 s each on 16 vCPUs (AMD EPYC, Intel Xeon).", "r²SCAN+rVV10 force constants in VASP, 4 runs (98 to 100 atoms): 432 to 1,011 s each on 16 vCPUs (AMD EPYC).", "r²SCAN+rVV10 elastic constants in VASP, 6 runs (98 to 100 atoms): 1,017 to 1,258 s each on 16 vCPUs (AMD EPYC, Intel Xeon).", "HSE06 levels in VASP, 4 runs (98 to 100 atoms): 153 to 319 s each on 16 vCPUs (Intel Xeon).", "r²SCAN optical spectrum in VASP, 4 runs (98 to 100 atoms): 769 to 1,324 s each on 16 vCPUs (AMD EPYC)."]}